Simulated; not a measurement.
{"formula": "TaAuZn2", "space_group": "P4/mmm", "property": "plasma frequency and Fermi velocity", "method": {"name": "r²SCAN", "program": "The DFT code and BoltzTraP2 26.3.1", "known_error": "In our tests on 28 metals, its plasma frequencies missed the measured ones by 13% in the median and were mostly too high, most of all in the magnets Fe and FeSn, at 1.7 and 2.6 times the measured."}, "notes": ["BoltzTraP2 interpolated the bands from 288 irreducible k-points. The sums over the Fermi surface are at 300 K, without spin–orbit coupling. The plasma frequency is Drude's, unscreened. All electrons are taken to have one mean free path λ, which isn't calculated. Correlations that make electrons heavier are left out."], "values": {"plasma_frequency_eV": 5.26, "rms_fermi_velocity_1e5_m_per_s": 7.88, "resistivity_times_mean_free_path_1e-16_ohm_m2": 14.7, "lowest_plasma_frequency_eV": 4.41, "highest_plasma_frequency_eV": 5.64, "resistivity_times_mean_free_path_along_best_axis_1e-16_ohm_m2": 12.8, "resistivity_times_mean_free_path_along_worst_axis_1e-16_ohm_m2": 21.2}, "structure": {"cell": {"a": 2.875, "c": 7.595}, "sites": [["Ta", "1a", 0, 0, 0], ["Au", "1b", 0, 0, 0.5], ["Zn", "2h", 0.5, 0.5, 0.2567]], "relaxed_in": "r²SCAN", "starting_structure": "a calculated one from the Alexandria database"}, "ground_state": {"method": "r²SCAN", "program": "dft", "energy_above_hull_meV_per_atom": 74, "magnetic_order": "none"}, "notes_on_the_results": {"notes": ["The plasma frequency is 5.64 eV in the ab plane and 4.41 along c, with a root mean square of 5.26. On their own k-mesh, these sums have 0.27 states per eV and atom at the Fermi level.", "The resistivity times λ is 12.8 × 10⁻¹⁶ Ω m² in the ab plane and 21.2 along c, with a harmonic mean of 14.7."]}, "run_times": {"this_property": ["r²SCAN single point with band energies, 3 runs (4 atoms, 726 k-points): from 9 s (bands at 126 k-points) to 12 s (bands at 320 k-points) on 4 vCPUs (AMD EPYC), summing to 31 s.", "BoltzTraP2, band interpolation and Boltzmann transport, 2 runs (4 atoms, 3 bands): 8 s (288 irreducible k-points) and 9 s (126 irreducible k-points) on 4 vCPUs (AMD EPYC).", "Together these used 3.2 vCPU-minutes."]}}